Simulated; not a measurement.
{"formula": "SrGaIrO6", "space_group": "P312", "property": "a calculation that gave no result", "of": {"calculation": "the electrons' response", "settings": {"functional": "hse06"}}, "method": {"name": "the electrons' response in HSE06, for the crystal as relaxed in r²SCAN", "program": "dft"}, "notes": ["The remaining notes are on the crystal's structure and ground state.", "Without a U, r²SCAN can turn an insulating oxide or halide with moments into a metal.", "The magnetic orders were compared without spin–orbit coupling, which is strong on Ir, and can change which is lowest.", "r²SCAN can give a metal moments that are too large, or that the real one lacks, and can choose the wrong order."], "caution": "The crystal's structure or ground state is in some doubt; see the notes after the results.", "structure": {"cell": {"a": 5.145, "c": 5.359}, "sites": [["Sr", "1a", 0, 0, 0], ["Ga", "1d", "1/3", "2/3", 0.5], ["Ir", "1f", "2/3", "1/3", 0.5], ["O", "6l", 0.3834, 0.0111, 0.699]], "relaxed_in": "r²SCAN", "starting_structure": "a calculated one from the Alexandria database"}, "ground_state": {"method": "r²SCAN", "program": "dft", "energy_above_hull_meV_per_atom": 76, "magnetic_order": "antiferromagnetic", "kind_of_order_is_decided_in_this_method": false}, "notes_on_the_results": {"notes": ["The electrons, or their response, did not reach self-consistency.", "The remaining notes are on the crystal's structure and ground state.", "The magnetic order is undecided, since the states that were compared may fill their orbitals differently.", "In its magnetic order, a distortion strains the crystal by up to 0.7% and shifts atoms by up to 0.02 Å, which is averaged out in the structure that is given."]}, "run_times": {"this_calculation": ["HSE06 single point (18 atoms, 36 k-points, spin-polarised): 68 s on 16 vCPUs (Intel Xeon).", "HSE06 DFPT permittivity and Born charges with their ground state, stopped by an error, 2 runs (18 atoms, 36 k-points, spin-polarised): 8.3 to 9.2 min each on 32 vCPUs (Intel Xeon).", "Together these used 9.6 vCPU-hours."]}}